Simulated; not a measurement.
{"formula": "Cs3K3HgCl8", "space_group": "R-3m", "property": "relaxed structure and formation energy", "method": {"name": "r²SCAN+rVV10", "program": "dft"}, "notes": ["A learned potential took the relaxation's first steps, and DFT finished it. No distortion of lower symmetry was looked for, except any that an order of spins or orbitals brings, so the crystal may be unstable against one.", "The values with spin–orbit coupling rest on a further run, with no atom moved. All the others leave it out.", "The hull is built from a list of measured and predicted phases of these elements, in the same method. Most of those were relaxed by a learned potential and then loosely by DFT, which in a few left the potential's cell as it was.", "A label such as Cl1 counts that element's sites, in the structure's order.", "The formation energy is relative to bcc Cs, bcc K, solid Hg and Cl₂ molecules.", "Our list of phases has no other structure of this formula, so none was compared.", "The gap of a halide in r²SCAN+rVV10 is typically 25 to 35% too narrow, by our tests."], "values": {"formation_energy_eV_per_atom": -1.991, "energy_above_hull_meV_per_atom": 50, "cohesive_energy_eV_per_atom": 3.08, "band_gap_eV": 3.26, "gap_is_direct": false, "least_direct_gap_eV": 3.29, "density_g_per_cm3": 3.06, "volume_Å3_per_atom": 36.2, "magnetic_order": "none", "formation_energy_with_spin_orbit_eV_per_atom": -1.989, "band_gap_with_spin_orbit_eV": 3.23, "least_direct_gap_with_spin_orbit_eV": 3.25, "dimensions_of_bonding": 3, "is_polar": false, "nearest_neighbours_Å": {"Hg–Cl": 2.72, "K–Cl": 3.1, "Cs–Cl": 3.4}, "neighbours": {"Cs": "6 Cl (2 at 3.40 and 4 at 3.43 Å) [CsCl₆ octahedron, angles 69 to 111°]", "K": "6 Cl (2 at 3.10 and 4 at 3.14 Å) [KCl₆ octahedron, angles 74 to 106°]", "Hg": "6 Cl at 2.72 Å [HgCl₆ octahedron]", "Cl1": "3 K at 3.10 Å and 3 Cs at 3.40 Å", "Cl2": "1 Hg at 2.72 Å, 2 K at 3.14 Å and 2 Cs at 3.43 Å"}, "lowest_mixture_of_other_formulas": [{"formula": "Cs2HgCl4", "space_group": "I4/mmm", "share_of_atoms": 0.467, "formation_energy_eV_per_atom": -1.745, "structure_is_by_analogy": true}, {"formula": "KCl", "space_group": "Fm-3m", "share_of_atoms": 0.4, "formation_energy_eV_per_atom": -2.288, "structure_is_from": "the Materials Project"}, {"formula": "CsCl", "space_group": "Pm-3m", "share_of_atoms": 0.133, "formation_energy_eV_per_atom": -2.341, "structure_is_from": "the Materials Project"}], "energy_above_that_mixture_meV_per_atom": 50}, "structure": {"cell": {"a": 8.918, "c": 23.65}, "sites": [["Cs", "9d", 0.5, 0, 0.5], ["K", "9e", 0.5, 0, 0], ["Hg", "3a", 0, 0, 0], ["Cl", "6c", 0, 0, 0.2604], ["Cl", "18h", 0.146, 0.854, 0.0645]], "relaxed_in": "r²SCAN+rVV10", "before_relaxation": {"source": "a calculated one from the Alexandria database", "space_group": "R-3m", "cell": {"a": 9.18, "c": 23.835}, "sites": [["Cs", "9d", 0.5, 0, 0.5], ["K", "9e", 0.5, 0, 0], ["Hg", "3a", 0, 0, 0], ["Cl", "6c", 0, 0, 0.2595], ["Cl", "18h", 0.145, 0.855, 0.0648]]}}, "notes_on_the_results": {"notes": ["No moments survive from a start with parallel spins.", "The band gap is indirect, from the zone-boundary point k = (0, 0.5, 1) to Γ. The least direct gap lies at Γ. Here k is in the reciprocal axes of the conventional cell."], "on_the_method": {"known_error": "On compounds with a large volume per atom in our tests, it missed measured formation enthalpies by 0.06 eV per atom and volumes by 1.7% on average. Its competing phases and elements may have used any of our builds. Put on one zero, their energies agreed within 0.13 meV per atom in nine of ten, but about one magnetic run in fifty ended in another state."}}, "run_times": {"relaxation_and_ground_state": ["The learned potential PET-MAD, first guess at the structure, which DFT may not use (15 atoms): 7 s on 4 vCPUs (AMD EPYC).", "r²SCAN+rVV10 single point, 2 runs (15 atoms, 16 k-points): 8 s and 16 s (spin-polarised) on 4 vCPUs (Intel Xeon).", "r²SCAN+rVV10 relaxation (15 atoms, 16 k-points, 5 steps): 17 s on 4 vCPUs (Intel Xeon).", "r²SCAN+rVV10 relaxation (15 atoms, 108 k-points, 2 steps): 8 s on 16 vCPUs (Intel Xeon).", "r²SCAN+rVV10 single point with band energies, 2 runs (15 atoms, 16 k-points): 6 s (bands at 23 k-points) and 12 s (bands at 28 k-points) on 16 vCPUs (Intel Xeon).", "r²SCAN+rVV10+SOC single point with band energies (15 atoms, 16 k-points, bands at 8 k-points): 11 s on 16 vCPUs (Intel Xeon).", "Together these used 13 vCPU-minutes."]}}